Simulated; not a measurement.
{"formula": "Ti4NbIn3", "space_group": "I4/mmm", "property": "magnetic ground state among collinear orders", "method": {"name": "r²SCAN", "program": "dft", "known_error": "On metals with no moment on V to Ni or in an f shell in our tests, it told rightly whether a magnet has a net moment or is an antiferromagnet in 4 of 7, gave moments to 7 of 18 that have no magnetic order, and made weak magnets' moments several times too large. Its competing phases and elements may have used any of our builds. Put on one zero, their energies agreed within 0.13 meV per atom in nine of ten, but about one magnetic run in fifty ended in another state."}, "values": {"magnetic_order": "none", "kind_of_order_is_decided_in_this_method": true, "net_moment_μB_per_formula_unit": 0.0}, "structure": {"cell": {"a": 4.612, "c": 13.873}, "sites": [["Ti", "8g", 0, 0.5, 0.1194], ["Nb", "2a", 0, 0, 0], ["In", "2b", 0, 0, 0.5], ["In", "4e", 0, 0, 0.2437]], "relaxed_in": "r²SCAN", "starting_structure": "a calculated one from the Alexandria database"}, "ground_state": {"method": "r²SCAN", "program": "dft", "energy_above_hull_meV_per_atom": 6}, "notes_on_the_results": {"notes": ["No lower state came from starting with parallel or opposed spins."]}}